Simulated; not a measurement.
{"fragment": "AlH3Br", "formula": "AlH3Br", "face": "Al₃Ti(110)", "about": "Part of a network of reactions for the thermal atomic layer deposition of Al3Ti on itself. The slab was cut from the crystal at rev-vdW-DF2's lattice (a = 3.833, c = 8.610 Å), and is 8.1 Å thick, with its lowest 57% of atoms held and Al outermost. In rev-vdW-DF2 it had the lowest surface energy of 23 endings of 9 low-index faces that aren't polar, each in its smallest cell, at chemical potentials midway between those of the film's equilibria with its two neighbouring solids. In rev-vdW-DF2's tests of this slab with Cl, CO and an adatom, a finer k-mesh than the energies' moved an energy of adsorption by up to 0.03 eV (1.9%), a wider cell (where the site was the same) by 0.007 eV (0.5%), and more held layers by 0.07 eV (4.5%), where the percentages are of those energies' mean size.", "method": "Plane-wave PAW DFT. rev-vdW-DF2 made the structures and vibrations, from starts that learned potentials proposed, and r²SCAN+rVV10, optB88-vdW and RPBE are single points on those structures. optB88-vdW is close kin to rev-vdW-DF2, so their agreement shows little, and RPBE has no dispersion, so it binds large fragments too weakly. A star marks what is adsorbed. Each fragment is alone in its cell on a clean face, where a film that grows is crowded and rough. Energies are electronic, with no zero-point energy unless they say so. The slab is Al66Ti18, with its lowest 48 atoms held, in a cell of 1.40 nm² by 25 Å, with a dipole correction. Its k-mesh is 2×2 shifted for structures and 3×3 shifted for energies, which are extrapolated from a Gaussian smearing of 0.2 eV. Each energy had a search for lower electronic states. rev-vdW-DF2's also tested for a magnet, and the other methods have spin only where it found one. Free molecules and solids were relaxed in rev-vdW-DF2 too, in cells and meshes of their own, and each method has one cutoff for them and the slab. Atoms count as bonded within 1.22 times the sum of their covalent radii plus 0.1 Å, and hollows of different stacking aren't told apart. Wavenumbers are with the slab held still, so by the reduced mass the stretch of a bond to one of its atoms is too low, by up to about half where that atom is much the lighter.", "search": "The learned potential PET-MAD relaxed 40 starts, which were made by docking it at random sites. It then tried 16 changes to the lowest. Another learned potential relaxed 96 more starts. DFT relaxed 5 of the proposed structures.", "known_errors": ["Against 9 binding energies of H, O and small molecules on Ru, Rh and Ir, derived from measurements, the mean absolute error was 0.33 eV (29% of the mean size) in rev-vdW-DF2, 0.49 (43%) in r²SCAN+rVV10, 0.33 (29%) in optB88-vdW and 0.29 (25%) in RPBE. In rev-vdW-DF2, all of them were too strong. RPBE's error is mostly that of NH₃ and two alkanes, which it binds too weakly or not at all. In rev-vdW-DF2, 7 differences between them of over 0.2 eV (0.61 on average) were 25% off, and 100% had the right sign. So rev-vdW-DF2 missed our pass mark (0.2 eV and 25%, with differences under 50% off and 85% right in sign). Trends between faces are barely tested. No measured case had a halogen, a precursor or a large ligand, or was on Mo or a compound.", "In all 26 whole reactions that were checked against tabulated enthalpies (of metal halides, carbonyls and RuO₄), all four methods put the way from the gaseous precursor to the film too far uphill, by a mean 1.6 to 1.9 eV a molecule (47% to 57% of the mean size). Their spread doesn't show this error, and how it's shared among the steps is unknown.", "A random 75 early fragments were searched again, about three times as hard and from another seed. In rev-vdW-DF2 that found a state over 0.1 eV lower (3% of a mean formation energy) in 6 of them, by at most 0.8 eV. The larger ones among them had had about 50 to 65 starts on PET-MAD, where later ones have 112."], "first_starts_that_became_something_else_on_PET-MAD": {"AlH2Br* + H*": 7, "AlH3* + Br*": 5, "AlH2* + Br* + H*": 1, "AlHBr* + H2*": 1}, "formation_energy_eV": {"reaction": "Al(solid) + HBr(g) + H2(g) → AlH3Br*", "rev-vdW-DF2": -2.18, "r²SCAN+rVV10": -2.37, "optB88-vdW": -2.31, "RPBE": -1.53, "range": "0.84 eV, 40% of their mean size (0.19 eV without RPBE)", "signs": "agree"}, "in_rev-vdW-DF2": {"bonded": "Al to 2 Al and 1 Ti; H to 1 Al (×2); H to 1 Al and 1 Ti", "bonds_to_the_slab_Å": {"Al1–Al(s)": [2.58, 2.68], "Al1–Ti(s)": [2.7], "H3–Al(s)": [1.77], "H4–Ti(s)": [1.86], "H4–Al(s)": [1.96], "H5–Al(s)": [1.77]}, "own_bonds_Å": {"Al1–Br2": 2.31, "Al1–H3": 1.77, "Al1–H4": 1.97, "Al1–H5": 1.76}, "bader_charge_e": -1.8, "bader_charges_e": {"Al1": 1.56, "Br2": -0.77, "H3": -0.83, "H4": -0.9, "H5": -0.86}, "work_function_eV": {"clean": 4.3, "with_it": 4.62}, "d_band_centre_of_the_bonded_atoms_when_clean_eV": 1.23, "largest_move_of_a_slab_atom_Å": 0.15, "wavenumbers_cm-1": "23 34 118 172 218 415 441 503 651 664 1104 1209 1246 1264 1299", "poses_and_their_eV_above_it_on_the_structures_mesh": [["Al to 2 Al and 1 Ti; H to 1 Al (×2); H to 1 Al and 1 Ti", 0.0], ["Al to 2 Al and 1 Ti; Br to 1 Al; H to 1 Al; H to 1 Al and 1 Ti", 0.07]], "structure_Å": "Al1 0.00 0.00 1.41; Br2 -0.03 1.48 3.18; H3 1.30 -1.16 1.74; H4 1.31 0.82 0.18; H5 -1.15 -1.28 1.76; Ti(s) 0.14 0.51 -1.24; Al(s) -1.34 -1.75 0.06; Al(s) 1.54 -1.76 0.09; Al(s) 1.47 2.76 -0.04"}, "doubts": ["Some of these results are doubtful; see the notes after them."], "notes_on_the_results": {"doubts": ["In DFT 2 of its 5 starts didn't stay whole, and the lowest of those became AlH2Br* + H*, so this minimum may be a high and short-lived one, whose energy is no guide to how strongly the face binds it."]}, "run_times": ["a search for a fragment's poses with the learned potential PET-MAD (89 atoms): 292 s on 16 vCPUs (Intel Xeon).", "relaxations with a learned potential, and not DFT (89 atoms): 15 s on one shared H100.", "rev-vdW-DF2 relaxation of a slab, 6 runs (84 to 89 atoms): 22 to 153 s each on 16 vCPUs (AMD EPYC, Intel Xeon).", "rev-vdW-DF2 single point on a slab, with a search for lower electronic states, 4 runs (84 to 89 atoms): 16 to 228 s each on 16 vCPUs (AMD EPYC).", "r²SCAN+rVV10 single point on a slab, with a search for lower electronic states, 2 runs (84 to 89 atoms): 87 to 109 s each on 16 vCPUs (AMD EPYC).", "optB88-vdW single point on a slab, with a search for lower electronic states, 2 runs (84 to 89 atoms): 23 to 112 s each on 16 vCPUs (AMD EPYC, Intel Xeon).", "RPBE single point on a slab, with a search for lower electronic states, 2 runs (84 to 89 atoms): 21 to 72 s each on 16 vCPUs (AMD EPYC, Intel Xeon).", "rev-vdW-DF2 force constants of an adsorbate by finite differences in the DFT code (89 atoms): 255 s on 16 vCPUs (AMD EPYC)."]}